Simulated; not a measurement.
{"step": "Al(CH3)3* + RuCl2(CO)3* → Al(CH3)3Cl* + RuCl(CO)3*", "face": "RuAl(100)", "about": "Part of a network of reactions for the thermal atomic layer deposition of RuAl on itself. The slab was cut from the crystal at rev-vdW-DF2's lattice (a = 2.993 Å), and is 8.8 Å thick, with its lowest 57% of atoms held and Al outermost. In rev-vdW-DF2 it had the lowest surface energy of 8 endings of 5 low-index faces that aren't polar, each in its smallest cell, at chemical potentials midway between those of the film's equilibria with its two neighbouring solids. In rev-vdW-DF2's tests of this slab with Cl, CO and an adatom, a finer k-mesh than the energies' moved an energy of adsorption by up to 0.02 eV (0.9%), a wider cell (where the site was the same) by 0.02 eV (0.9%), and more held layers by 0.02 eV (1.2%), where the percentages are of those energies' mean size.", "method": "Plane-wave PAW DFT in our DFT code. rev-vdW-DF2 made the structures and vibrations, from starts that learned potentials proposed, and r²SCAN+rVV10, optB88-vdW and RPBE are single points on those structures. optB88-vdW is close kin to rev-vdW-DF2, so their agreement shows little, and RPBE has no dispersion, so it binds large fragments too weakly. A star marks what is adsorbed. Each fragment is alone in its cell on a clean face, where a film that grows is crowded and rough. Energies are electronic, with no zero-point energy unless they say so. The slab is Al72Ru54, with its lowest 72 atoms held, in a cell of 1.61 nm² by 27.5 Å, with a dipole correction. Its k-mesh is 2×2 shifted for structures and 3×3 for energies, which are extrapolated from a Gaussian smearing of 0.2 eV. Each energy had a search for lower electronic states. rev-vdW-DF2's also tested for a magnet, and the other methods have spin only where it found one. Wavenumbers are with the slab held still, so by the reduced mass the stretch of a bond to one of its atoms is too low, by up to about half where that atom is much the lighter. Reactants and products are each at their lowest found, and apart, from runs that aren't among those timed here. For a metal complex that any cycle doses, a whole silane, H2, O2, O3 and N2O, that is only among the forms in which it lands from the gas. Atoms count as bonded within 1.22 times the sum of their covalent radii plus 0.1 Å, and hollows of different stacking aren't told apart.", "search": "The learned potential PET-MAD began 18 scans and 40 guesses with the bonds half made, and refined the lowest, which it also tried at 24 other places. Another learned potential climbed from 32 copies of the lowest tops. DFT tried 3 of the lowest paths, and a lower one may exist. Moves between sites and conformers are taken to be faster than the step. One calculator jumped between all these structures, which is the likely cause of any warning on its trajectory's energy.", "known_errors": ["Against 15 barriers of small molecules on Ru, Rh, Ir and NiAl, derived from measurements (three are those of functionals that match molecular beams, one of them RPBE), the mean absolute error was 0.41 eV (46% of the mean size) in rev-vdW-DF2, 0.50 (55%) in r²SCAN+rVV10, 0.35 (39%) in optB88-vdW and 0.16 (18%) in RPBE. On average rev-vdW-DF2 put the 7 from the gas 0.56 eV (77%) too low, the 5 splittings on the surface 0.29 eV (31%) too low and the 3 recombinations 0.28 eV (22%) too high. In rev-vdW-DF2, 29 differences between them of over 0.2 eV (0.87 on average) were 58% off, and 86% had the right sign. So rev-vdW-DF2 missed our pass mark (0.2 eV and 25%, with differences under 50% off and 85% right in sign). RPBE met it. Trends between faces are barely tested. No measured case had a halogen, a precursor or a large ligand, or was on Mo or a silicide.", "In all 26 whole reactions that were checked against tabulated enthalpies (of metal halides, carbonyls and RuO₄), all four methods put the way from the gaseous precursor to the film too far uphill, by a mean 1.6 to 1.9 eV a molecule (47% to 57% of the mean size). Their spread doesn't show this error, and how it's shared among the steps is unknown.", "A random 162 steps were searched again on PET-MAD alone, about three times as hard and from another seed. In rev-vdW-DF2 its top was over 0.1 eV lower (about 14% of a typical barrier) in 24, and that much higher in 11. Only 10 of the lower ones were converged saddles that lead to the products, and those were at most 0.5 eV lower.", "As a test of the program alone, VASP made r²SCAN+rVV10 single points on the same structures for 1099 steps of smaller fragments without spin. Its barriers differed from our DFT code's by a mean 0.004 eV (0.6% of their mean size), and by at most 0.03."], "outcome": "On the lowest proposed path DFT found no saddle, and its start relaxed straight to the products. The top is no stationary point: DFT relaxed it with its reacting coordinates held where PET-MAD's path was highest, and with springs on any other bond within the adsorbate that was about to part.", "top_above_the_reactants_eV": {"r²SCAN+rVV10": -0.03, "optB88-vdW": -0.08, "RPBE": 0.24}, "rates": {"about": "By transition-state theory, at kT/h over the highest in free energy of the top and the two sides, with no tunnelling, diffusion or count of equivalent paths. Where two fragments meet, a constant is per site, and is to be multiplied by both coverages. The adsorbate's atoms vibrate harmonically on a rigid slab, with imaginary modes and those under 50 cm⁻¹ raised to that, which understates the entropy of what is loosely bound.", "°C": [200, 300, 400], "forward": {"rev-vdW-DF2_zero_point_change_to_the_top_eV": -0.01, "rev-vdW-DF2_prefactor_over_the_top_at_300_°C_per_s": "1.2e+12", "log10_rate_constant_per_s": {"rev-vdW-DF2": [13.0, 13.0, 12.8], "r²SCAN+rVV10": [12.5, 12.5, 12.4], "optB88-vdW": [13.0, 12.9, 12.7], "RPBE": [9.6, 10.0, 10.4], "range": [3.4, 3.0, 2.4], "range_without_RPBE": [0.5, 0.5, 0.4]}}, "backward": {"rev-vdW-DF2_zero_point_change_to_the_top_eV": 0.02, "rev-vdW-DF2_prefactor_over_the_top_at_300_°C_per_s": "1.6e+13", "log10_rate_constant_per_s": {"rev-vdW-DF2": [6.4, 7.8, 8.6], "r²SCAN+rVV10": [6.1, 7.4, 8.3], "optB88-vdW": [7.8, 8.8, 9.5], "RPBE": [7.9, 8.9, 9.5], "range": [1.8, 1.5, 1.2], "range_without_RPBE": [1.7, 1.4, 1.2]}}}, "in_rev-vdW-DF2": {"apart": {"Al(CH3)3*": "Al to 4 Al and 1 Ru; C to 1 Al (×2)", "RuCl2(CO)3*": "Ru to 1 Al; O to 1 Al; Cl to 1 Al (×2)", "Al(CH3)3Cl*": "Al to 4 Al and 1 Ru; C to 1 Al (×3); Cl to 1 Al", "RuCl(CO)3*": "Ru to 3 Al and 1 Ru; C to 4 Al and 1 Ru; O to 2 Al; Cl to 1 Al"}, "along_the_path": {"top": {"eV_against_the_top_on_the_structures_mesh": 0.0, "parting_Ru14–Cl22_Å": 3.15, "forming_Al1–Cl22_Å": 3.9, "bonded": "Al to 4 Al and 1 Ru; C to 1 Al (×4); Ru to 3 Al; Cl to 1 Al (×2)"}, "after": {"eV_against_the_top_on_the_structures_mesh": -0.41, "parting_Ru14–Cl22_Å": 4.71, "forming_Al1–Cl22_Å": 2.59, "bonded": "Al to 4 Al and 1 Ru; C to 1 Al (×5); Ru to 4 Al; Cl to 1 Al (×2)"}}, "at_the_top": {"bonds_to_the_slab_Å": {"Al1–Al(s)": [2.6, 2.61, 2.95, 2.99], "Al1–Ru(s)": [2.67], "C2–Al(s)": [2.23], "C6–Al(s)": [2.23], "Ru14–Al(s)": [2.8, 2.94, 3.09], "C15–Al(s)": [2.52], "C19–Al(s)": [2.16], "Cl21–Al(s)": [2.27], "Cl22–Al(s)": [2.31]}, "own_bonds_Å": {"Al1–C2": 2.13, "Al1–C6": 2.13, "Al1–C10": 1.99, "Ru14–C15": 1.85, "C15–O16": 1.17, "Ru14–C17": 1.89, "C17–O18": 1.15, "Ru14–C19": 1.98, "C19–O20": 1.19, "Ru14–Cl21": 2.58}, "bader_charge_e": -2.64, "bader_charges_e": {"Al1": 2.13, "C2": -0.9, "C6": -0.9, "C10": -0.71, "Ru14": 0.44, "C15": 0.71, "O16": -1.13, "C17": 0.97, "O18": -1.1, "C19": 0.43, "O20": -1.13, "Cl21": -0.75, "Cl22": -0.82}, "work_function_eV": {"clean": 3.39, "with_it": 4.3}, "d_band_centre_of_the_bonded_atoms_when_clean_eV": -1.23, "largest_move_of_a_slab_atom_Å": 0.34, "wavenumbers_cm-1": "33i 34 47 53 64 75 84 92 97 101 114 118 130 133 160 171 179 181 186 195 210 223 230 233 241 269 314 331 361 395 415 429 436 448 464 512 527 532 549 596 596 618 648 671 673 1189 1204 1218 1373 1379 1385 1391 1395 1398 1736 1876 2007 2890 2900 2905 2949 2954 2959 2996 3001 3015", "structure_Å": "Al1 0.00 0.00 1.74; C2 0.30 -2.01 2.39; H3 -0.37 -1.79 3.25; H4 1.33 -2.00 2.76; H5 0.06 -3.07 2.19; C6 -2.02 0.17 2.41; H7 -2.49 -0.79 2.66; H8 -1.51 0.53 3.33; H9 -2.81 0.94 2.30; C10 1.23 0.93 3.00; H11 1.04 0.58 4.03; H12 1.13 2.02 2.98; H13 2.30 0.70 2.80; Ru14 -2.28 6.63 2.20; C15 -4.00 6.01 2.51; O16 -5.03 5.63 2.92; C17 -2.14 6.47 4.08; O18 -2.09 6.36 5.23; C19 -2.55 8.60 2.20; O20 -3.07 9.39 2.92; Cl21 0.29 6.71 2.37; Cl22 -1.34 3.62 2.24; Ru(s) 0.15 0.20 -0.91; Al(s) 0.14 2.45 0.03; Al(s) 2.38 0.21 0.01; Al(s) -2.08 0.20 0.18; Al(s) 0.17 -2.06 0.17; Al(s) -1.96 8.69 0.12; Al(s) -4.06 6.55 0.04; Al(s) -1.93 4.36 0.13; Al(s) 0.23 6.56 0.10"}}, "notes": ["Whatever has over nine atoms other than H is in a wider cell than the rest. Each energy is taken against its own cell's clean slab.", "In rev-vdW-DF2, r²SCAN+rVV10, optB88-vdW the top lies below the reactants or the products, so the barrier is only the rise to the higher of those."], "run_times": ["a search for a fragment's poses with the learned potential PET-MAD (139 atoms): 931 s on 16 vCPUs (AMD EPYC).", "a search for a step's saddles with the learned potential PET-MAD (148 atoms): 2,430 s on 16 vCPUs (AMD EPYC).", "rev-vdW-DF2 search for a saddle and its ends in our DFT code, with the learned potential PET-MAD choosing the steps, 2 runs (148 atoms): 1,008 to 3,154 s each on 16 vCPUs (AMD EPYC).", "rev-vdW-DF2 relaxation of a slab in our DFT code (126 atoms): 84 s on 16 vCPUs (AMD EPYC).", "rev-vdW-DF2 single point on a slab in our DFT code, with a search for lower electronic states, 3 runs (126 to 148 atoms): 52 to 495 s each on 16 vCPUs (AMD EPYC, Intel Xeon).", "r²SCAN+rVV10 single point on a slab in our DFT code, with a search for lower electronic states, 2 runs (126 to 148 atoms): 301 to 325 s each on 16 vCPUs (AMD EPYC).", "optB88-vdW single point on a slab in our DFT code, with a search for lower electronic states, 2 runs (126 to 148 atoms): 91 to 134 s each on 16 vCPUs (AMD EPYC, Intel Xeon).", "RPBE single point on a slab in our DFT code, with a search for lower electronic states, 2 runs (126 to 148 atoms): 63 to 86 s each on 16 vCPUs (AMD EPYC).", "searches for saddles and their ends with a learned potential, and not DFT (148 atoms): 38 s on one shared H100.", "rev-vdW-DF2 force constants of an adsorbate by finite differences in our DFT code, 4 runs (148 atoms): 846 to 3,124 s each on 16 vCPUs (AMD EPYC, Intel Xeon)."]}